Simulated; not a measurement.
{"step": "Rh(CH3C(O)CHC(CH2)O)(acac)* → Rh(acac)* + CH3C(O)CHC(CH2)O*", "abbreviations": {"acac": "acetylacetonate, C5H7O2"}, "face": "Rh(100)", "about": "Part of a network of reactions for the thermal atomic layer deposition of Rh on itself. The slab was cut from the crystal at rev-vdW-DF2's lattice (a = 3.811 Å), and is 7.6 Å thick, with its lowest 60% of atoms held. In rev-vdW-DF2 its surface energy is 14% above that of the lowest face that was tried, (111). In rev-vdW-DF2's tests of this slab with Cl, CO and an adatom, a finer k-mesh than the energies' moved an energy of adsorption by up to 0.01 eV (0.6%), a wider cell (where the site was the same) by 0.007 eV (0.4%), and more held layers by 0.02 eV (1.1%), where the percentages are of those energies' mean size.", "method": "Plane-wave PAW DFT in our DFT code. rev-vdW-DF2 made the structures and vibrations, from starts that learned potentials proposed, and r²SCAN+rVV10, optB88-vdW and RPBE are single points on those structures. optB88-vdW is close kin to rev-vdW-DF2, so their agreement shows little, and RPBE has no dispersion, so it binds large fragments too weakly. A star marks what is adsorbed. Each fragment is alone in its cell on a clean face, where a film that grows is crowded and rough. Energies are electronic, with no zero-point energy unless they say so. The slab is Rh125, with its lowest 75 atoms held, in a cell of 1.82 nm² by 25 Å, with a dipole correction. Its k-mesh is 2×2 shifted for structures and 3×3 shifted for energies, which are extrapolated from a Gaussian smearing of 0.2 eV. Each energy had a search for lower electronic states. rev-vdW-DF2's also tested for a magnet, and the other methods have spin only where it found one. Wavenumbers are with the slab held still, so by the reduced mass the stretch of a bond to one of its atoms is too low, by up to about half where that atom is much the lighter. Reactants and products are each at their lowest found, and apart, from runs that aren't among those timed here. Atoms count as bonded within 1.22 times the sum of their covalent radii plus 0.1 Å, and hollows of different stacking aren't told apart.", "search": "The learned potential PET-MAD began 32 scans, and refined the lowest. Another learned potential climbed from 32 copies of the lowest tops. DFT tried 3 of the lowest paths, and a lower one may exist. Moves between sites and conformers are taken to be faster than the step. One calculator jumped between all these structures, which is the likely cause of any warning on its trajectory's energy.", "known_errors": ["Against 15 barriers of small molecules on Ru, Rh, Ir and NiAl, derived from measurements (three are those of functionals that match molecular beams, one of them RPBE), the mean absolute error was 0.41 eV (46% of the mean size) in rev-vdW-DF2, 0.50 (55%) in r²SCAN+rVV10, 0.35 (39%) in optB88-vdW and 0.16 (18%) in RPBE. On average rev-vdW-DF2 put the 7 from the gas 0.56 eV (77%) too low, the 5 splittings on the surface 0.29 eV (31%) too low and the 3 recombinations 0.28 eV (22%) too high. In rev-vdW-DF2, 29 differences between them of over 0.2 eV (0.87 on average) were 58% off, and 86% had the right sign. So rev-vdW-DF2 missed our pass mark (0.2 eV and 25%, with differences under 50% off and 85% right in sign). RPBE met it. Trends between faces are barely tested. No measured case had a halogen, a precursor or a large ligand, or was on Mo or a silicide.", "In all 26 whole reactions that were checked against tabulated enthalpies (of metal halides, carbonyls and RuO₄), all four methods put the way from the gaseous precursor to the film too far uphill, by a mean 1.6 to 1.9 eV a molecule (47% to 57% of the mean size). Their spread doesn't show this error, and how it's shared among the steps is unknown.", "A random 162 steps were searched again on PET-MAD alone, about three times as hard and from another seed. In rev-vdW-DF2 its top was over 0.1 eV lower (about 14% of a typical barrier) in 24, and that much higher in 11. Only 10 of the lower ones were converged saddles that lead to the products, and those were at most 0.5 eV lower.", "As a test of the program alone, VASP made r²SCAN+rVV10 single points on the same structures for 1099 steps of smaller fragments without spin. Its barriers differed from our DFT code's by a mean 0.004 eV (0.6% of their mean size), and by at most 0.03."], "outcome": "The top is a saddle that was converged on DFT's forces, with a negative curvature along its mode. DFT relaxations from its two sides gave the structures before and after it. Those could stop at 0.05 eV/Å, so either may be a shelf and no true minimum. It's the highest point of a path of several stages, not all of which DFT followed. The reactants are still whole on both sides of this saddle, so it only changes how they're bound. A further search went on from there towards the products, and its top lies 0.33 eV lower in rev-vdW-DF2.", "top_above_the_reactants_eV": {"rev-vdW-DF2": 1.28, "r²SCAN+rVV10": 1.29, "optB88-vdW": 1.31, "RPBE": 1.33, "range": "0.05 eV, 4% of their mean size (0.03 eV without RPBE)"}, "reaction_energy_eV": {"rev-vdW-DF2": -0.23, "r²SCAN+rVV10": -0.29, "optB88-vdW": -0.09, "RPBE": -0.03, "range": "0.26 eV, 162% of their mean size (0.20 eV without RPBE)", "signs": "too near zero to tell"}, "rates": {"about": "By transition-state theory, at kT/h over the highest in free energy of the top and the two sides, with no tunnelling, diffusion or count of equivalent paths. Where two fragments meet, a constant is per site, and is to be multiplied by both coverages. The adsorbate's atoms vibrate harmonically on a rigid slab, with imaginary modes and those under 50 cm⁻¹ raised to that, which understates the entropy of what is loosely bound.", "°C": [200, 300, 400], "forward": {"rev-vdW-DF2_zero_point_change_to_the_top_eV": -0.09, "rev-vdW-DF2_prefactor_over_the_top_at_300_°C_per_s": "1.9e+13", "log10_rate_constant_per_s": {"rev-vdW-DF2": [0.6, 2.9, 4.5], "r²SCAN+rVV10": [0.4, 2.7, 4.4], "optB88-vdW": [0.2, 2.6, 4.2], "RPBE": [0.0, 2.4, 4.1], "range": [0.6, 0.5, 0.4], "range_without_RPBE": [0.4, 0.3, 0.3]}}, "backward": {"rev-vdW-DF2_zero_point_change_to_the_top_eV": -0.01, "rev-vdW-DF2_prefactor_over_the_top_at_300_°C_per_s": "5.1e+13", "log10_rate_constant_per_s": {"rev-vdW-DF2": [-2.4, 0.5, 2.5], "r²SCAN+rVV10": [-3.1, -0.1, 2.0], "optB88-vdW": [-1.1, 1.5, 3.4], "RPBE": [-0.8, 1.8, 3.6], "range": [2.3, 1.9, 1.6], "range_without_RPBE": [2.0, 1.6, 1.4]}}}, "in_rev-vdW-DF2": {"apart": {"Rh(CH3C(O)CHC(CH2)O)(acac)*": "Rh to 1 Rh; C to 1 Rh (×4); C to 2 Rh; O to 1 Rh", "Rh(acac)*": "Rh to 4 Rh; C to 1 Rh (×3); O to 1 Rh", "CH3C(O)CHC(CH2)O*": "C to 1 Rh (×3); O to 2 Rh (×2)"}, "along_the_path": {"before": {"eV_against_the_top_on_the_structures_mesh": -1.17, "parting_Rh1–O6_Å": 2.04, "bonded": "Rh to 1 Rh; C to 1 Rh (×7); O to 1 Rh (×3)"}, "top": {"eV_against_the_top_on_the_structures_mesh": 0.0, "parting_Rh1–O6_Å": 2.15, "bonded": "Rh to 2 Rh; C to 1 Rh (×6); O to 1 Rh (×3); C to 2 Rh"}, "after": {"eV_against_the_top_on_the_structures_mesh": -0.85, "parting_Rh1–O6_Å": 1.97, "bonded": "Rh to 4 Rh; C to 1 Rh (×6); O to 1 Rh (×2)"}}, "at_the_top": {"bonds_to_the_slab_Å": {"Rh1–Rh(s)": [2.44, 3.06], "C2–Rh(s)": [2.13], "C5–Rh(s)": [2.23], "O6–Rh(s)": [2.24], "C7–Rh(s)": [2.15], "C9–Rh(s)": [2.29], "O14–Rh(s)": [2.1], "C19–Rh(s)": [2.32], "C21–Rh(s)": [2.29, 2.45], "C23–Rh(s)": [2.12], "O28–Rh(s)": [2.13]}, "own_bonds_Å": {"C2–C5": 1.47, "Rh1–O6": 2.15, "C5–O6": 1.32, "C5–C7": 1.47, "C7–C9": 1.44, "C9–C10": 1.51, "C9–O14": 1.32, "C15–C19": 1.51, "Rh1–O20": 1.95, "C19–O20": 1.31, "C19–C21": 1.45, "C21–C23": 1.46, "C23–C24": 1.51, "Rh1–O28": 1.99, "C23–O28": 1.39}, "bader_charge_e": -0.79, "bader_charges_e": {"Rh1": 0.82, "C2": -0.12, "C5": 0.6, "O6": -1.06, "C7": -0.1, "C9": 0.62, "C10": 0.01, "O14": -1.03, "C15": 0.03, "C19": 0.63, "O20": -0.97, "C21": -0.12, "C23": 0.45, "C24": 0.03, "O28": -0.95}, "work_function_eV": {"clean": 5.37, "with_it": 4.57}, "d_band_centre_of_the_bonded_atoms_when_clean_eV": -1.69, "largest_move_of_a_slab_atom_Å": 0.16, "wavenumbers_cm-1": "138i 55 63 73 79 93 121 147 153 160 179 186 193 199 212 216 232 253 259 272 283 315 340 353 369 382 425 451 456 467 511 540 575 585 611 645 663 795 803 822 851 874 882 936 954 967 980 985 990 997 1006 1070 1120 1166 1181 1197 1278 1297 1301 1337 1338 1341 1360 1379 1394 1394 1400 1406 1413 1417 1417 2905 2905 2911 2953 2960 2969 2980 2997 3003 3006 3019 3021 3037", "structure_Å": "Rh1 0.00 0.00 2.27; C2 0.83 4.47 2.11; H3 1.56 5.18 2.52; H4 -0.17 4.56 2.56; C5 1.30 3.08 2.09; O6 0.42 2.11 2.30; C7 2.74 2.80 2.15; H8 3.34 3.64 2.55; C9 3.40 1.52 2.22; C10 4.74 1.44 2.91; H11 5.30 2.38 2.85; H12 5.34 0.62 2.49; H13 4.56 1.21 3.98; O14 2.78 0.36 2.03; C15 1.58 -3.85 3.04; H16 1.38 -4.84 2.60; H17 2.62 -3.57 2.84; H18 1.43 -3.89 4.13; C19 0.64 -2.81 2.46; O20 0.92 -1.60 2.90; C21 -0.68 -3.21 2.02; H22 -0.90 -4.27 2.21; C23 -1.87 -2.36 2.06; C24 -3.02 -2.78 2.94; H25 -2.79 -2.54 4.00; H26 -3.94 -2.23 2.66; H27 -3.21 -3.86 2.86; O28 -1.72 -0.98 2.06; Rh(s) -2.15 -0.26 0.10; Rh(s) 0.60 -0.31 -0.08; Rh(s) 0.60 5.08 0.09; Rh(s) 0.57 2.41 0.08; Rh(s) 3.37 2.45 0.13; Rh(s) 3.27 -0.29 0.10; Rh(s) 0.62 -3.01 0.15; Rh(s) -2.13 -2.98 0.06"}}, "notes": ["Whatever has over nine atoms other than H is in a wider cell than the rest. Each energy is taken against its own cell's clean slab."], "run_times": ["a search for a fragment's poses with the learned potential PET-MAD (153 atoms): 2,748 s on 16 vCPUs (Intel Xeon).", "a search for a step's saddles with the learned potential PET-MAD, 2 runs (153 atoms): 2,419 to 5,212 s each on 16 vCPUs (Intel Xeon).", "rev-vdW-DF2 search for a saddle and its ends in our DFT code, with the learned potential PET-MAD choosing the steps, 3 runs (153 atoms): 1,689 to 6,046 s each on 16 vCPUs (Intel Xeon).", "rev-vdW-DF2 relaxation of a slab in our DFT code (125 atoms): 209 s on 16 vCPUs (Intel Xeon).", "a run of our DFT code that needed more memory, 2 runs (125 to 153 atoms): 397 to 912 s each on 16 vCPUs (Intel Xeon).", "rev-vdW-DF2 single point on a slab in our DFT code, with a search for lower electronic states, 2 runs (125 to 153 atoms): 480 to 1,073 s each on 32 vCPUs (AMD EPYC, Intel Xeon).", "r²SCAN+rVV10 single point on a slab in our DFT code, with a search for lower electronic states, 2 runs (125 to 153 atoms): 561 to 687 s each on 16 vCPUs (Intel Xeon).", "optB88-vdW single point on a slab in our DFT code, with a search for lower electronic states, 2 runs (125 to 153 atoms): 151 to 249 s each on 16 vCPUs (AMD EPYC, Intel Xeon).", "RPBE single point on a slab in our DFT code, with a search for lower electronic states, 2 runs (125 to 153 atoms): 285 to 363 s each on 16 vCPUs (Intel Xeon).", "rev-vdW-DF2 single point on a slab in our DFT code, with a search for lower electronic states (125 atoms): 210 s on 16 vCPUs (Intel Xeon).", "searches for saddles and their ends with a learned potential, and not DFT (153 atoms): 38 s on one shared H100.", "rev-vdW-DF2 force constants of an adsorbate by finite differences in our DFT code, 5 runs (153 atoms): 1,586 to 2,641 s each on 16 vCPUs (AMD EPYC, Intel Xeon)."]}